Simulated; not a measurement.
{"formula": "LiBa4Sb3O12", "space_group": "Im-3m", "property": "spin–orbit splittings at the band edges", "method": {"name": "r²SCAN with spin–orbit coupling", "program": "dft", "known_error": "In our tests on 11 semiconductors with no atom heavier than tellurium, r²SCAN's split-off energies were typically 5% under the measured ones (in Carrier and Wei, arXiv:cond-mat/0403409), while its gaps are usually too narrow, and its spin splittings have had only one test against measurement (Sakano et al., arXiv:1205.3005)."}, "notes": ["The bands, and so the gap, were made self-consistent with spin–orbit coupling, with no atom moved.", "The crystal has an inversion, which with time reversal keeps every level twofold, so no band's spins are split.", "The remaining notes are on the crystal's structure and ground state.", "The gap in r²SCAN is typically 20 to 30% too narrow, by our tests."], "structure": {"cell": {"a": 8.239}, "sites": [["Li", "2a", 0, 0, 0], ["Ba", "8c", 0.25, 0.25, 0.25], ["Sb", "6b", 0, 0.5, 0.5], ["O", "12d", 0.25, 0, 0.5], ["O", "12e", 0.269, 0, 0]], "relaxed_in": "r²SCAN", "starting_structure": "a calculated one from the Materials Project"}, "values": {"r²SCAN_gap_without_the_coupling_eV": 2.48, "r²SCAN_gap_with_the_coupling_eV": 2.48, "valence_top_at": "H", "conduction_bottom_at": "Γ", "valence_split_off_energy_eV": 0.021, "valence_spin_splitting_meV": 0, "valence_spin_splitting_coefficient_α_eV_Å": 0, "conduction_spin_splitting_meV": 0, "conduction_spin_splitting_coefficient_α_eV_Å": 0}, "ground_state": {"method": "r²SCAN", "program": "dft", "energy_above_hull_meV_per_atom": 0, "magnetic_order": "none"}, "notes_on_the_results": {"notes": ["Without the coupling, the valence edge at H is a threefold level. With it, the edge there is fourfold, counting spins, and a twofold level lies 21 meV lower, which is the split-off energy.", "Without the coupling, the conduction edge isn't a threefold level that lies clear of the other bands, so it gets no split-off energy."]}, "run_times": {"this_property": ["r²SCAN+SOC single point with band energies (20 atoms, 32 k-points, with a search for the band edges over many further k-points): 26 s on 16 vCPUs (AMD EPYC)."]}}